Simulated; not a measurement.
{"formula": "Sr3Sn2O7", "space_group": "Cmcm", "property": "dielectric response", "method": {"name": "r²SCAN perturbation theory, at 0 K", "program": "dft", "known_error": "In our tests against measurements, in r²SCAN, electronic permittivities of main-group and closed-shell compounds were typically 4% too high (65 crystals)."}, "notes": ["The indices and the reflectance, at normal incidence, hold well below the gap and above the vibrations, and the polarisability is by Clausius and Mossotti's relation. A single permittivity is a mean over directions, and the single index and the reflectance follow from the mean electronic permittivity. The principal indices are listed lowest first, and the birefringence is their spread.", "Tensors have x along a and y in the plane of a and b, and a Born tensor is that of the atom at its site's listed position, with a row for each direction of the field. An element's sites are numbered in the structure's order.", "The listed frequencies are harmonic, at Γ and transverse, with each degenerate set given once, and a negative one is imaginary. Stability away from Γ wasn't calculated.", "The values leave out spin–orbit coupling.", "The remaining notes are on the crystal's structure and ground state.", "The gap in r²SCAN is typically 20 to 30% too narrow, by our tests."], "values": {"static_permittivity": null, "electronic_permittivity": 3.76, "ionic_permittivity": null, "refractive_index": 1.94, "principal_refractive_indices": [1.929, 1.937, 1.949], "birefringence": 0.019, "reflectance_below_the_gap": 0.102, "electronic_polarisability_Å3_per_formula_unit": 19.5, "static_permittivity_tensor": null, "electronic_permittivity_tensor": [[3.75, 0, 0], [0, 3.8, 0], [0, 0, 3.72]], "born_charges_e": [{"site": "Sr1", "mean": 2.49, "tensor": [[2.35, 0, 0], [0, 2.62, 0], [0, 0, 2.5]]}, {"site": "Sr2", "mean": 2.45, "tensor": [[2.65, -0.01, 0], [-0.07, 2.41, 0], [0, 0, 2.3]]}, {"site": "Sn", "mean": 4.15, "tensor": [[3.89, 0.22, 0], [-0.21, 4.33, 0], [0, 0, 4.24]]}, {"site": "O1", "mean": -2.21, "tensor": [[-2.96, 0, 0], [0, -1.91, 0], [0, 0, -1.75]]}, {"site": "O2", "mean": -2.27, "tensor": [[-1.78, 0, 0], [0, -2.52, 0.63], [0, 0.67, -2.51]]}, {"site": "O3", "mean": -2.26, "tensor": [[-1.67, 0, 0], [0, -2.58, -0.62], [0, -0.68, -2.51]]}, {"site": "O4", "mean": -2.22, "tensor": [[-2.79, 0.03, 0], [-0.03, -1.98, 0], [0, 0, -1.9]]}], "infrared_active_frequencies_cm-1": [-55, 106, 111, 129, 142, 146, 149, 161, 175, 197, 216, 224, 240, 258, 273, 280, 283, 323, 326, 372, 406, 531, 536, 577, 647, 663, 693, 757], "permittivity_that_each_adds": null, "other_optical_frequencies_cm-1": [-18, 42, 74, 84, 94, 96, 115, 120, 128, 133, 145, 147, 150, 160, 170, 180, 191, 213, 213, 223, 259, 259, 261, 274, 287, 290, 295, 330, 339, 349, 361, 389, 397, 427, 504, 534, 594, 598, 647, 660, 767], "highest_polar_longitudinal_frequency_cm-1": 761}, "structure": {"cell": {"a": 20.539, "b": 5.798, "c": 5.722}, "sites": [["Sr", "4c", 0, 0.2468, 0.25], ["Sr", "8g", 0.1868, 0.2388, 0.25], ["Sn", "8g", 0.0985, 0.7489, 0.25], ["O", "4c", 0, 0.6832, 0.25], ["O", "8e", 0.0842, 0, 0], ["O", "8e", 0.3897, 0, 0], ["O", "8g", 0.197, 0.8038, 0.25]], "relaxed_in": "r²SCAN", "starting_structure": "a calculated one from the Materials Project"}, "ground_state": {"method": "r²SCAN", "program": "dft", "energy_above_hull_meV_per_atom": 1, "magnetic_order": "none"}, "notes_on_the_results": {"notes": ["The static permittivity is too unsure to count as a result. A vibration at Γ is imaginary, at 55i cm⁻¹, so in r²SCAN the crystal would distort, unless zero-point motion or heat holds it. The ions' response holds only at a minimum. Moving the atoms along the vibration at 55i cm⁻¹ would lower the space group to Cmc2_1. From the electrons and the real vibrations alone, the static permittivity would be 12.6 along a, 13.8 along b and 25.8 along c, with a mean of 17.4.", "The lowest optical vibration's kinetic energy is 57% O and 43% Sr, and the highest one's 100% O.", "By site, the lowest vibration's kinetic energy is 28% O2, 25% O3, 22% Sr1 and 21% Sr2.", "The structure's symmetry forbids piezoelectricity."]}, "run_times": {"this_property": ["r²SCAN DFPT Γ-point phonons, permittivity and Born charges with their ground state (24 atoms, 32 k-points, 64-point k-mesh for the field's response in a reduced basis): 20 min on 16 vCPUs (Intel Xeon)."]}}